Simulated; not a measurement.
{"material": "ErPt₃ on AlGaN₂(000-1)", "family": "contacts to nitride semiconductors", "design": {"semiconductor": "AlGaN2", "face": "(000-1)", "contact": "ErPt3"}, "name": "ErPt₃ on AlGaN₂(000-1)", "semiconductor": "AlGaN2", "semiconductor_face": "(000-1)", "contact": "ErPt3", "contact_structure": "relaxed from COD 1524324", "contact_space_group": "Pm-3m", "spin": "none, so any magnetic order is left out", "terminating_element": null, "segregated_element": null, "method": "Periodic cells of alternating semiconductor and contact, each with two interfaces and its own orientation of the contact, which takes the strain. The learned potential PET-MAD chose each cell's endings and arrangement. Our DFT code then relaxed all but the semiconductor's middle in r²SCAN (PAW, 480 eV). A barrier joins r²SCAN's Fermi level to the bulk's HSE06 band edges through the electrostatic potential in that middle, with spin–orbit coupling in the valence edge. It is the named face's, and the interface energy is the mean of that face's and the opposite one's. The interface energy is against the bulk semiconductor and the strained contact, whose strain energy is the learned potential's, at the chemical potentials given, which are in the middle of any range that is left free, and against the pure element for any added atoms. That with no reservoir has each cell at the potentials that favour it least, of those that the two crystals allow with the difference between the two mixed elements held as given. A relaxation has settled once its forces are under 0.12 eV/Å and the next step promises under 0.03 eV, or once they are under 0.35 eV/Å and two steps have gained under 0.03 eV.", "check_against_measurements": {"summary": "This method failed its comparison with measurements on such contacts. Against published electron barriers of 13 contacts on GaN and AlN, it was 1.16 eV off (root mean square), though studies of n-type and p-type layers differ by more than that among themselves. Within one study, the difference between two contacts was 1.00 eV off, which is worse than the 0.42 eV of predicting none. AlGaN₂, BN, most compounds and interface energies are unchecked. That comparison came before the search was made to favour stoichiometric faces, and a rerun of most of its cases was still worse than predicting none. The calculated gaps of GaN and AlN are 3.15 and 5.61 eV, against a measured 3.43 (Liu et al., MRS Proceedings) and 6.02 (Physical Review B 82, 075208, 2010). So these values are this method's, and aren't known to be a real contact's.", "properties": {}}, "known_limit": "Where our DFT code holds a lanthanide's 4f shell in the core, it uses pslibrary's PAW files with an added f projector. That projector was set by agreement with VASP, so a repeat in VASP isn't wholly independent.", "notes": ["across this face the ordered alloy is a stack of pure planes, and each face is tried with only three of its four endings, so which parent compound's layer the contact meets, and a surplus of up to a plane, needn't be a preference", "on this polar face the barrier is rough, as the potential's slope in the semiconductor's middle is followed in a straight line to the face", "the 4f electrons of Er are held in the core, as for a trivalent atom", "every interface is clean and at 0 K; the search lets the outer 3 to 4 Å of each crystal mix, which for a reactive metal can take up most or all of the contact, as that may be only 11 Å thick", "the search is short and can miss the lowest arrangement, and the barriers have no image lowering or band bending", "the k-mesh is shifted to leave out the zone's centre, so states at a band's very edge aren't sampled; a negative barrier means that the Fermi level lies in the band, and its size is rough", "VASP supplied the band edges' small steps from the k-mesh to the true extrema, and the spin–orbit shift", "the learned potential was given Y in place of Er", "the two mixed elements' chemical potentials differ as the energies of formation of AlN and GaN do, or as nearly as the contact allows", "in choosing the cells, any more or less N than a stoichiometric face has was priced at whichever end of the semiconductor's range of chemical potentials favours it least", "AlGaN₂ is an ordered crystal, which stands for the alloy with equal parts", "the search could add or remove outer atoms, so the element that meets the contact needn't be the one that usually ends this face"], "caution": "Some of these results are doubtful; see the notes after them.", "electron_barrier_eV": 2.93, "hole_barrier_eV": 1.26, "hse06_band_gap_eV": 4.18, "interface_energy_J_per_m2": 1.4, "interface_energy_with_no_reservoir_J_per_m2": 2.31, "values_are": "means over the cells", "cells_without_a_result": 0, "barrier_standard_error_eV": 0.26, "barrier_standard_error_is": "from these cells' scatter", "chemical_potentials_against_the_elements_eV": {"Al": -2.6, "Ga": -0.65, "N": -0.65, "Er": -2.31, "Pt": -0.77}, "cells": [{"contact_face": "(110)", "contact_strains_percent": [3.1, -5.3], "area_angstrom2": 68.5, "formula": "Al40Er16Ga32N72Pt41", "electron_barrier_eV": 2.67, "hole_barrier_eV": 1.51, "interface_energy_J_per_m2": 1.91, "rough_electron_barrier_at_the_opposite_face_eV": 1.61, "k_mesh": [6, 2, 1], "largest_force_eV_per_angstrom": 0.105, "relaxation_settled": true, "thickest_mixed_layer_angstrom": 0.0, "contact_atoms": 57, "contact_atoms_over_3.6_angstrom_from_the_semiconductors": 41, "structure_from_the_learned_potential": {"lattice_angstrom": [[4.718, 2.724, 0.0], [-6.291, 10.896, 0.0], [1.927, -3.153, 38.199]], "species": ["Er", "Er", "Pt", "Pt", "Er", "Pt", "Pt", "Pt", "Pt", "Pt", "Pt", "Pt", "Pt", "Pt", "Er", "Er", "Er", "Pt", "Pt", "Al", "Al", "Al", "N", "N", "Al", "N", "N", "N", "N", "N", "Al", "N", "Al", "Al", "Al", "Ga", "Ga", "N", "Ga", "N", "Ga", "N", "N", "N", "N", "Ga", "N", "Ga", "N", "Ga", "Ga", "Al", "Al", "Al", "Al", "Al", "Al", "Al", "Al", "N", "N", "N", "N", "N", "N", "N", "N", "Ga", "Ga", "Ga", "Ga", "Ga", "Ga", "Ga", "Ga", "N", "N", "N", "N", "N", "N", "N", "N", "Al", "Al", "Al", "Al", "Al", "Al", "Al", "Al", "N", "N", "N", "N", "N", "N", "N", "N", "Ga", "Ga", "Ga", "Ga", "Ga", "Ga", "Ga", "Ga", "N", "N", "N", "N", "N", "N", "N", "N", "Al", "Al", "Al", "Al", "Al", "Al", "Al", "Al", "N", "N", "N", "N", "N", "N", "N", "N", "Ga", "Ga", "Ga", "Ga", "Ga", "Ga", "Ga", "Ga", "N", "N", "N", "N", "N", "N", "N", "N", "Al", "Al", "Al", "Al", "Al", "Al", "Al", "Al", "N", "N", "N", "N", "N", "N", "N", "N", "Er", "Pt", "Pt", "Er", "Er", "Er", "Pt", "Pt", "Pt", "Pt", "Pt", "Pt", "Pt", "Pt", "Pt", "Pt", "Pt", "Er", "Er", "Er", "Pt", "Pt", "Pt", "Pt", "Pt", "Pt", "Er", "Er", "Er", "Pt", "Pt", "Pt", "Pt", "Pt", "Pt", "Pt", "Pt", "Pt"], "cartesian_positions_angstrom": [[2.117, 4.465, -15.966], [0.19, 7.806, -15.989], [-4.348, 10.216, -16.13], [-0.214, 3.066, -16.05], [-1.99, 11.579, -16.056], [-2.184, 6.482, -16.052], [2.038, 1.85, -14.751], [-0.303, 0.503, -14.743], [-2.11, 9.04, -14.758], [-4.447, 7.686, -14.756], [0.059, 5.499, -13.886], [-2.326, 4.129, -14.227], [2.339, 4.253, -12.753], [0.124, 8.086, -12.75], [-4.384, 10.197, -13.26], [-0.02, 2.821, -13.141], [-2.305, 6.773, -13.148], [-1.308, 10.413, -12.526], [3.622, 1.843, -12.522], [1.444, 8.135, -10.494], [3.048, 5.348, -10.492], [-0.057, 10.898, -10.38], [-1.611, 6.374, -10.249], [-0.002, 3.583, -10.258], [-6.317, 10.839, -10.377], [-3.142, 9.104, -9.992], [-4.695, 11.786, -9.986], [1.537, 6.334, -9.962], [3.192, 3.635, -9.746], [-1.507, 11.836, -9.642], [1.778, 2.719, -10.554], [0.032, 9.115, -9.746], [-2.963, 10.999, -10.474], [0.055, 5.478, -10.823], [-1.466, 8.344, -10.552], [1.56, 6.348, -7.973], [0.007, 9.089, -7.83], [1.54, 2.726, -7.311], [3.156, 3.63, -7.829], [-0.02, 5.435, -7.381], [-1.557, 11.811, -7.752], [-3.163, 10.885, -7.252], [-1.584, 8.142, -7.312], [4.738, 2.752, -7.209], [3.149, 5.482, -7.316], [1.576, 0.899, -7.941], [0.038, 10.898, -7.21], [-0.002, 3.622, -8.035], [1.606, 8.157, -7.316], [-3.148, 9.086, -7.944], [-1.581, 6.357, -8.037], [0.02, 10.893, -5.332], [-3.153, 10.89, -5.351], [1.588, 8.161, -5.394], [-1.576, 8.155, -5.384], [3.145, 5.465, -5.394], [-0.008, 5.442, -5.419], [0.007, 0.016, -5.332], [1.557, 2.728, -5.384], [-1.571, 11.803, -4.809], [-4.713, 11.817, -4.8], [0.005, 9.061, -4.829], [-3.13, 9.076, -4.799], [1.561, 6.348, -4.842], [-1.568, 6.345, -4.83], [3.132, 3.644, -4.829], [-0.007, 3.64, -4.83], [-1.573, 11.804, -2.846], [-4.718, 11.804, -2.846], [0.0, 9.08, -2.846], [-3.145, 9.08, -2.846], [1.573, 6.356, -2.846], [-1.573, 6.356, -2.846], [3.145, 3.632, -2.846], [0.0, 3.632, -2.846], [0.0, 10.896, -2.178], [-3.145, 10.896, -2.178], [1.573, 8.172, -2.178], [-1.573, 8.172, -2.178], [3.145, 5.448, -2.178], [0.0, 5.448, -2.178], [0.0, 0.0, -2.178], [1.573, 2.724, -2.178], [0.0, 10.896, -0.286], [-3.145, 10.896, -0.286], [1.573, 8.172, -0.286], [-1.573, 8.172, -0.286], [3.145, 5.448, -0.286], [0.0, 5.448, -0.286], [0.0, 0.0, -0.286], [1.573, 2.724, -0.286], [-1.573, 11.804, 0.286], [-4.718, 11.804, 0.286], [0.0, 9.08, 0.286], [-3.145, 9.08, 0.286], [1.573, 6.356, 0.286], [-1.573, 6.356, 0.286], [3.145, 3.632, 0.286], [0.0, 3.632, 0.286], [-1.573, 11.804, 2.252], [-4.718, 11.804, 2.252], [0.0, 9.08, 2.252], [-3.145, 9.08, 2.252], [1.573, 6.356, 2.252], [-1.573, 6.356, 2.252], [3.145, 3.632, 2.252], [0.0, 3.632, 2.252], [0.0, 10.896, 2.919], [-3.145, 10.896, 2.919], [1.573, 8.172, 2.919], [-1.573, 8.172, 2.919], [3.145, 5.448, 2.919], [0.0, 5.448, 2.919], [0.0, 0.0, 2.919], [1.573, 2.724, 2.919], [0.004, 10.898, 4.808], [-3.144, 10.908, 4.806], [1.578, 8.163, 4.816], [-1.561, 8.166, 4.806], [3.143, 5.446, 4.828], [0.002, 5.44, 4.82], [-0.005, 0.008, 4.816], [1.567, 2.73, 4.82], [-1.569, 11.81, 5.375], [-4.722, 11.809, 5.386], [0.008, 9.079, 5.375], [-3.132, 9.087, 5.348], [1.568, 6.348, 5.405], [-1.57, 6.349, 5.387], [3.137, 3.631, 5.405], [-0.005, 3.628, 5.413], [-3.106, 9.103, 7.283], [0.028, 9.079, 7.332], [-1.56, 11.83, 7.332], [1.552, 0.928, 7.35], [-1.566, 6.329, 7.35], [1.557, 6.333, 7.385], [3.117, 3.631, 7.385], [-0.016, 3.624, 7.401], [-4.672, 8.199, 7.923], [-3.143, 10.909, 7.96], [-1.56, 8.169, 7.961], [4.708, 2.735, 8.016], [-3.142, 5.435, 8.017], [3.128, 5.439, 8.056], [1.553, 2.714, 8.072], [-0.019, 5.438, 8.072], [-4.566, 8.26, 9.777], [-1.517, 8.141, 9.828], [-3.144, 10.959, 9.828], [1.55, 8.175, 9.921], [-1.582, 13.598, 9.92], [3.117, 5.432, 9.976], [1.512, 2.688, 10.01], [-0.061, 5.414, 10.011], [0.016, 9.166, 10.404], [-1.491, 11.774, 10.403], [3.115, 3.598, 10.474], [1.529, 6.346, 10.476], [-3.03, 9.146, 10.535], [-1.63, 6.384, 10.546], [-4.723, 11.741, 10.546], [-0.053, 3.602, 10.593], [-1.368, 10.105, 11.952], [2.913, 3.635, 12.549], [1.461, 6.141, 12.553], [-4.726, 10.938, 12.737], [-2.328, 6.782, 12.738], [-0.229, 3.496, 12.932], [-0.03, 8.27, 13.574], [-2.283, 12.173, 13.581], [-4.65, 8.204, 14.482], [-2.367, 9.52, 14.585], [-0.194, 5.881, 14.722], [1.851, 2.337, 14.717], [-2.509, 4.593, 14.815], [-0.421, 0.973, 14.814], [-4.486, 10.632, 16.071], [-2.461, 7.125, 16.078], [-0.313, 3.45, 16.14], [2.04, 4.809, 16.133], [-0.094, 8.469, 16.311], [-2.138, 12.009, 16.318], [1.901, 2.312, 17.648], [-0.186, 5.925, 17.678], [-2.298, 9.554, 17.736], [-0.46, 0.942, 17.666], [-2.549, 4.566, 17.69], [-4.639, 8.205, 17.736], [-0.323, 3.432, 19.123], [-2.412, 7.05, 19.13], [-4.528, 10.714, 19.11], [2.044, 4.782, 19.17], [-0.059, 8.424, 19.216], [-2.167, 12.072, 19.234], [-0.445, 0.946, 20.619], [-2.535, 4.526, 20.625], [-4.674, 8.235, 20.648], [1.9, 2.3, 20.612], [-0.162, 5.896, 20.625], [-2.306, 9.604, 20.643]]}, "structure_relaxed_in_r2scan": {"lattice_angstrom": [[4.718, 2.724, 0.0], [-6.291, 10.896, 0.0], [1.919, -3.15, 37.878]], "species": ["Er", "Er", "Pt", "Pt", "Er", "Pt", "Pt", "Pt", "Pt", "Pt", "Pt", "Pt", "Pt", "Pt", "Er", "Er", "Er", "Pt", "Pt", "Al", "Al", "Al", "N", "N", "Al", "N", "N", "N", "N", "N", "Al", "N", "Al", "Al", "Al", "Ga", "Ga", "N", "Ga", "N", "Ga", "N", "N", "N", "N", "Ga", "N", "Ga", "N", "Ga", "Ga", "Al", "Al", "Al", "Al", "Al", "Al", "Al", "Al", "N", "N", "N", "N", "N", "N", "N", "N", "Ga", "Ga", "Ga", "Ga", "Ga", "Ga", "Ga", "Ga", "N", "N", "N", "N", "N", "N", "N", "N", "Al", "Al", "Al", "Al", "Al", "Al", "Al", "Al", "N", "N", "N", "N", "N", "N", "N", "N", "Ga", "Ga", "Ga", "Ga", "Ga", "Ga", "Ga", "Ga", "N", "N", "N", "N", "N", "N", "N", "N", "Al", "Al", "Al", "Al", "Al", "Al", "Al", "Al", "N", "N", "N", "N", "N", "N", "N", "N", "Ga", "Ga", "Ga", "Ga", "Ga", "Ga", "Ga", "Ga", "N", "N", "N", "N", "N", "N", "N", "N", "Al", "Al", "Al", "Al", "Al", "Al", "Al", "Al", "N", "N", "N", "N", "N", "N", "N", "N", "Er", "Pt", "Pt", "Er", "Er", "Er", "Pt", "Pt", "Pt", "Pt", "Pt", "Pt", "Pt", "Pt", "Pt", "Pt", "Pt", "Er", "Er", "Er", "Pt", "Pt", "Pt", "Pt", "Pt", "Pt", "Er", "Er", "Er", "Pt", "Pt", "Pt", "Pt", "Pt", "Pt", "Pt", "Pt", "Pt"], "cartesian_positions_angstrom": [[2.155, 4.416, -15.933], [0.172, 7.854, -15.966], [-4.331, 10.221, -16.02], [-0.193, 3.044, -15.992], [-1.976, 11.584, -15.949], [-2.19, 6.505, -15.989], [2.031, 1.862, -14.632], [-0.295, 0.529, -14.631], [-2.102, 9.02, -14.657], [-4.421, 7.668, -14.651], [0.003, 5.472, -14.194], [-2.372, 4.103, -14.339], [2.303, 4.258, -12.801], [0.135, 8.012, -12.793], [-4.378, 10.186, -13.232], [-0.102, 2.948, -13.167], [-2.245, 6.658, -13.164], [-1.3, 10.418, -12.486], [3.667, 1.817, -12.486], [1.431, 8.142, -10.525], [3.045, 5.34, -10.528], [-0.053, 10.908, -10.371], [-1.608, 6.371, -10.198], [-0.007, 3.599, -10.211], [-6.306, 10.844, -10.372], [-3.134, 9.107, -9.969], [-4.69, 11.802, -9.971], [1.552, 6.345, -9.942], [3.192, 3.638, -9.755], [-1.509, 11.842, -9.629], [1.78, 2.729, -10.608], [0.03, 9.119, -9.748], [-2.968, 10.997, -10.469], [0.056, 5.49, -10.749], [-1.461, 8.351, -10.602], [1.564, 6.352, -7.98], [0.004, 9.087, -7.85], [1.539, 2.73, -7.303], [3.153, 3.633, -7.854], [-0.023, 5.436, -7.375], [-1.556, 11.814, -7.758], [-3.167, 10.885, -7.244], [-1.585, 8.141, -7.3], [4.738, 2.76, -7.204], [3.151, 5.481, -7.305], [1.577, 0.908, -7.962], [0.04, 10.897, -7.202], [-0.007, 3.622, -8.071], [1.604, 8.161, -7.301], [-3.145, 9.084, -7.96], [-1.587, 6.358, -8.069], [0.019, 10.893, -5.338], [-3.156, 10.891, -5.358], [1.587, 8.164, -5.399], [-1.577, 8.154, -5.392], [3.145, 5.465, -5.401], [-0.011, 5.442, -5.433], [0.006, 0.019, -5.339], [1.554, 2.73, -5.393], [-1.571, 11.806, -4.8], [-4.713, 11.819, -4.791], [0.004, 9.063, -4.816], [-3.13, 9.078, -4.791], [1.56, 6.349, -4.833], [-1.569, 6.346, -4.819], [3.132, 3.644, -4.817], [-0.007, 3.641, -4.82], [-1.573, 11.804, -2.846], [-4.718, 11.804, -2.846], [0.0, 9.08, -2.846], [-3.145, 9.08, -2.846], [1.573, 6.356, -2.846], [-1.573, 6.356, -2.846], [3.145, 3.632, -2.846], [0.0, 3.632, -2.846], [0.0, 10.896, -2.178], [-3.145, 10.896, -2.178], [1.573, 8.172, -2.178], [-1.573, 8.172, -2.178], [3.145, 5.448, -2.178], [0.0, 5.448, -2.178], [0.0, 0.0, -2.178], [1.573, 2.724, -2.178], [0.0, 10.896, -0.286], [-3.145, 10.896, -0.286], [1.573, 8.172, -0.286], [-1.573, 8.172, -0.286], [3.145, 5.448, -0.286], [0.0, 5.448, -0.286], [0.0, 0.0, -0.286], [1.573, 2.724, -0.286], [-1.573, 11.804, 0.286], [-4.718, 11.804, 0.286], [0.0, 9.08, 0.286], [-3.145, 9.08, 0.286], [1.573, 6.356, 0.286], [-1.573, 6.356, 0.286], [3.145, 3.632, 0.286], [0.0, 3.632, 0.286], [-1.573, 11.804, 2.252], [-4.718, 11.804, 2.252], [0.0, 9.08, 2.252], [-3.145, 9.08, 2.252], [1.573, 6.356, 2.252], [-1.573, 6.356, 2.252], [3.145, 3.632, 2.252], [0.0, 3.632, 2.252], [0.0, 10.896, 2.919], [-3.145, 10.896, 2.919], [1.573, 8.172, 2.919], [-1.573, 8.172, 2.919], [3.145, 5.448, 2.919], [0.0, 5.448, 2.919], [0.0, 0.0, 2.919], [1.573, 2.724, 2.919], [0.003, 10.898, 4.814], [-3.146, 10.907, 4.812], [1.575, 8.162, 4.821], [-1.563, 8.166, 4.812], [3.141, 5.446, 4.835], [0.001, 5.44, 4.825], [-0.007, 0.007, 4.821], [1.566, 2.729, 4.825], [-1.57, 11.81, 5.376], [-4.723, 11.808, 5.386], [0.007, 9.08, 5.376], [-3.133, 9.087, 5.351], [1.566, 6.349, 5.405], [-1.572, 6.35, 5.385], [3.136, 3.629, 5.406], [-0.004, 3.63, 5.41], [-3.108, 9.102, 7.294], [0.025, 9.078, 7.341], [-1.562, 11.827, 7.341], [1.551, 0.924, 7.355], [-1.57, 6.329, 7.354], [1.555, 6.334, 7.393], [3.117, 3.628, 7.394], [-0.014, 3.624, 7.402], [-4.675, 8.198, 7.928], [-3.144, 10.91, 7.968], [-1.561, 8.166, 7.966], [4.708, 2.731, 8.019], [-3.144, 5.436, 8.018], [3.131, 5.44, 8.045], [1.552, 2.71, 8.074], [-0.023, 5.437, 8.074], [-4.571, 8.257, 9.79], [-1.522, 8.138, 9.843], [-3.147, 10.958, 9.845], [1.546, 8.178, 9.931], [-1.581, 13.595, 9.931], [3.111, 5.429, 9.967], [1.51, 2.678, 10.018], [-0.071, 5.416, 10.017], [0.011, 9.166, 10.404], [-1.49, 11.772, 10.41], [3.114, 3.602, 10.456], [1.531, 6.345, 10.456], [-3.034, 9.145, 10.533], [-1.638, 6.382, 10.566], [-4.728, 11.734, 10.566], [-0.058, 3.598, 10.6], [-1.374, 10.094, 11.951], [2.889, 3.694, 12.528], [1.508, 6.104, 12.529], [-4.697, 10.84, 12.722], [-2.378, 6.84, 12.732], [-0.231, 3.492, 12.91], [-0.034, 8.25, 13.47], [-2.307, 12.167, 13.472], [-4.654, 8.199, 14.401], [-2.37, 9.511, 14.53], [-0.21, 5.872, 14.621], [1.844, 2.319, 14.62], [-2.53, 4.612, 14.75], [-0.403, 0.937, 14.732], [-4.488, 10.647, 15.97], [-2.45, 7.113, 15.986], [-0.296, 3.453, 16.04], [2.053, 4.807, 16.014], [-0.102, 8.491, 16.187], [-2.117, 11.989, 16.185], [1.905, 2.295, 17.511], [-0.196, 5.93, 17.531], [-2.301, 9.554, 17.598], [-0.452, 0.936, 17.527], [-2.55, 4.57, 17.555], [-4.63, 8.207, 17.593], [-0.315, 3.435, 18.963], [-2.411, 7.058, 18.969], [-4.522, 10.709, 18.951], [2.046, 4.786, 18.956], [-0.057, 8.429, 19.048], [-2.166, 12.073, 19.038], [-0.442, 0.952, 20.408], [-2.527, 4.54, 20.428], [-4.665, 8.232, 20.459], [1.904, 2.305, 20.411], [-0.165, 5.911, 20.418], [-2.298, 9.592, 20.453]]}}, {"contact_face": "(111)", "contact_strains_percent": [-5.3, -5.3], "area_angstrom2": 25.7, "formula": "Al14Er6Ga13N27Pt13", "electron_barrier_eV": 3.18, "hole_barrier_eV": 1.0, "interface_energy_J_per_m2": 0.89, "rough_electron_barrier_at_the_opposite_face_eV": 2.15, "k_mesh": [6, 6, 1], "largest_force_eV_per_angstrom": 0.079, "relaxation_settled": true, "thickest_mixed_layer_angstrom": 2.4, "contact_atoms": 19, "contact_atoms_over_3.6_angstrom_from_the_semiconductors": 12, "structure_from_the_learned_potential": {"lattice_angstrom": [[4.718, 2.724, 0.0], [-4.718, 2.724, 0.0], [1.007, -1.569, 37.353]], "species": ["Pt", "Er", "Pt", "Ga", "Pt", "Pt", "Er", "Al", "Al", "N", "N", "N", "Ga", "Ga", "Ga", "N", "N", "N", "Al", "Al", "Al", "N", "N", "N", "Ga", "Ga", "Ga", "N", "N", "N", "Al", "Al", "Al", "N", "N", "N", "Ga", "Ga", "Ga", "N", "N", "N", "Al", "Al", "Al", "N", "N", "N", "Ga", "Ga", "Ga", "N", "N", "N", "Al", "Al", "Al", "N", "N", "N", "Er", "Er", "Pt", "Pt", "Pt", "Pt", "Er", "Pt", "Pt", "Pt", "Er", "Pt", "Pt"], "cartesian_positions_angstrom": [[0.633, 0.682, -15.604], [-0.904, 3.388, -15.286], [1.797, 2.656, -14.124], [-3.301, 2.567, -13.411], [-1.02, 1.641, -12.907], [-0.741, 4.339, -12.644], [1.566, 2.75, -11.1], [-1.525, 2.718, -10.458], [4.683, 2.71, -10.368], [-3.14, 3.51, -9.984], [-1.502, 0.962, -9.871], [-0.071, 3.669, -9.842], [1.579, 0.91, -7.982], [-1.582, 0.91, -7.927], [0.004, 3.625, -7.911], [1.576, 2.709, -7.284], [0.008, 0.009, -7.28], [-1.585, 2.728, -7.27], [-1.577, 2.725, -5.378], [0.005, 0.003, -5.384], [1.575, 2.717, -5.382], [-3.146, 3.632, -4.802], [-1.573, 0.905, -4.811], [0.001, 3.63, -4.813], [-3.145, 3.632, -2.846], [-1.573, 0.908, -2.846], [0.0, 3.632, -2.846], [-1.573, 2.724, -2.178], [0.0, 0.0, -2.178], [1.573, 2.724, -2.178], [-1.573, 2.724, -0.286], [0.0, 0.0, -0.286], [1.573, 2.724, -0.286], [-3.145, 3.632, 0.286], [-1.573, 0.908, 0.286], [0.0, 3.632, 0.286], [-3.145, 3.632, 2.252], [-1.573, 0.908, 2.252], [0.0, 3.632, 2.252], [-1.573, 2.724, 2.919], [0.0, 0.0, 2.919], [1.573, 2.724, 2.919], [-1.571, 2.723, 4.814], [0.002, 0.001, 4.814], [1.573, 2.725, 4.814], [-3.143, 3.633, 5.388], [-1.573, 0.905, 5.388], [-0.002, 3.633, 5.388], [-0.008, 3.637, 7.352], [1.581, 0.914, 7.352], [3.146, 3.624, 7.352], [0.014, 0.008, 8.006], [1.56, 2.734, 8.006], [-1.574, 2.71, 8.006], [0.074, 0.042, 9.902], [-1.574, 2.642, 9.902], [1.503, 2.769, 9.902], [-0.068, 3.665, 10.517], [1.634, 0.953, 10.519], [3.153, 3.558, 10.517], [-1.569, 4.541, 12.083], [0.009, 1.814, 14.287], [2.368, 3.175, 14.64], [-2.346, 3.176, 14.641], [0.014, 4.539, 14.646], [3.944, 3.177, 17.11], [1.586, 4.536, 17.055], [1.593, 1.816, 17.122], [-0.773, 3.182, 17.133], [0.805, 3.162, 19.539], [-1.548, 4.516, 20.34], [-1.542, 1.802, 19.512], [-3.922, 3.18, 19.503]]}, "structure_relaxed_in_r2scan": {"lattice_angstrom": [[4.718, 2.724, 0.0], [-4.718, 2.724, 0.0], [1.115, -1.688, 37.43]], "species": ["Pt", "Er", "Pt", "Ga", "Pt", "Pt", "Er", "Al", "Al", "N", "N", "N", "Ga", "Ga", "Ga", "N", "N", "N", "Al", "Al", "Al", "N", "N", "N", "Ga", "Ga", "Ga", "N", "N", "N", "Al", "Al", "Al", "N", "N", "N", "Ga", "Ga", "Ga", "N", "N", "N", "Al", "Al", "Al", "N", "N", "N", "Ga", "Ga", "Ga", "N", "N", "N", "Al", "Al", "Al", "N", "N", "N", "Er", "Er", "Pt", "Pt", "Pt", "Pt", "Er", "Pt", "Pt", "Pt", "Er", "Pt", "Pt"], "cartesian_positions_angstrom": [[0.496, 0.767, -15.466], [-0.994, 3.527, -15.236], [1.659, 2.688, -13.962], [-3.298, 2.535, -13.387], [-1.012, 1.639, -12.963], [-0.74, 4.314, -12.608], [1.588, 2.742, -11.019], [-1.507, 2.717, -10.48], [4.696, 2.691, -10.369], [-3.126, 3.5, -9.979], [-1.483, 0.96, -9.87], [-0.049, 3.652, -9.822], [1.589, 0.898, -7.978], [-1.568, 0.91, -7.922], [0.011, 3.619, -7.894], [1.589, 2.701, -7.285], [0.018, 0.005, -7.28], [-1.577, 2.722, -7.266], [-1.573, 2.722, -5.373], [0.01, 0.001, -5.38], [1.582, 2.713, -5.381], [-3.141, 3.629, -4.805], [-1.567, 0.903, -4.813], [0.007, 3.628, -4.817], [-3.145, 3.632, -2.846], [-1.573, 0.908, -2.846], [0.0, 3.632, -2.846], [-1.573, 2.724, -2.178], [0.0, 0.0, -2.178], [1.573, 2.724, -2.178], [-1.573, 2.724, -0.286], [0.0, 0.0, -0.286], [1.573, 2.724, -0.286], [-3.145, 3.632, 0.286], [-1.573, 0.908, 0.286], [0.0, 3.632, 0.286], [-3.145, 3.632, 2.252], [-1.573, 0.908, 2.252], [0.0, 3.632, 2.252], [-1.573, 2.724, 2.919], [0.0, 0.0, 2.919], [1.573, 2.724, 2.919], [-1.569, 2.724, 4.809], [0.004, 0.001, 4.809], [1.576, 2.725, 4.809], [-3.139, 3.634, 5.371], [-1.568, 0.906, 5.371], [0.001, 3.634, 5.371], [-0.002, 3.638, 7.331], [1.589, 0.915, 7.331], [3.153, 3.623, 7.331], [0.023, 0.009, 7.977], [1.567, 2.734, 7.978], [-1.566, 2.709, 7.978], [0.092, 0.049, 9.866], [-1.564, 2.635, 9.868], [1.503, 2.774, 9.868], [-0.061, 3.674, 10.479], [1.654, 0.955, 10.48], [3.16, 3.554, 10.479], [-1.556, 4.549, 11.958], [-0.089, 1.816, 15.126], [2.252, 3.187, 14.43], [-2.47, 3.156, 14.4], [-0.107, 4.538, 14.519], [3.907, 3.158, 17.527], [1.563, 4.552, 16.892], [1.6, 1.829, 17.44], [-0.812, 3.227, 17.529], [0.844, 3.182, 19.744], [-1.509, 4.527, 20.621], [-1.552, 1.814, 19.774], [-3.88, 3.175, 19.742]]}}], "notes_on_the_results": {"notes": ["in 1 of its 2 cells the two crystals have mixed, so the interface isn't abrupt: the barrier there is that of the mixed layer found, and not of the contact's own crystal and face, and the interface energy includes the heat of that reaction, as far as this thin cell and short search let it go", "the search could add or remove atoms at the chemical potentials given, as if from a reservoir, and the interface energy includes what that gained; had the two crystals been their only source, with pure elements left over or the alloy's proportions shifted, the same cells would give 2.31 J/m², or less if those elements reacted in turn"]}, "run_times": ["structure search with the learned potential PET-MAD, 2 runs (73 to 201 atoms): 254 to 878 s each on 16 vCPUs (AMD EPYC, Intel Xeon).", "r²SCAN relaxation in our DFT code, 2 runs (73 to 201 atoms): 121 to 610 s each on 16 vCPUs (AMD EPYC).", "r²SCAN single point in our DFT code (201 atoms): 1,181 s on 16 vCPUs (AMD EPYC).", "r²SCAN single point in our DFT code (73 atoms): 64 s on 16 vCPUs (AMD EPYC)."]}